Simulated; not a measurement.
{"formula": "CsClO4", "space_group": "Pnma", "property": "orbital make-up of the electronic states", "method": {"name": "r²SCAN, with Löwdin's projections of the states", "program": "our DFT code", "known_error": "In our tests on 61 crystals, our DFT code and VASP agreed within 0.05 eV on a centre and 1 point on a share nine times in ten, but another choice of orbitals often changes a share by 10 to 60% of itself, and typically moves a centre by 0.1 eV, or by 0.3 for an early metal's d and 0.7 for a metal's p."}, "notes": ["Our DFT code projects the states on free atoms' orbitals, made orthogonal by Löwdin's method, and our own script averages over energy, so counts and shares are approximate.", "A shell's centre is the mean energy of the middle 80% of its filled states, over all its element's atoms, and its marks are the means around their 10% and 90% points. Its count includes its share of the bonds, so a formally empty shell has one too.", "What a shell has below the lowest energy that is counted, as in the 2s bands of N, O and F, is left out, so its count can be short.", "Energies are from the valence-band top, and states are counted down to −12 eV, or −17 for Cs 5p. A shell may have gaps between its marks, so its centre is a mean and needn't be a level. Weight in a distant band can pull a mark far out, and the centre too.", "The shares of the highest filled and the lowest empty state are means over any states that are degenerate with them. Those within 0.3 eV can differ, since a flatter band nearby can outweigh that state.", "The empty d shell of Cs isn't projected on, so the other atoms' shares take in part of that weight.", "These states are calculated without spin–orbit coupling, which would split Cs 5p.", "The remaining notes are on the crystal's structure and ground state.", "The gap in r²SCAN is typically 20 to 30% too narrow, by our tests."], "caution": "Some of these results are doubtful; see the notes after them.", "structure": {"cell": {"a": 9.943, "b": 5.951, "c": 7.856}, "sites": [["Cs", "4c", 0.187, 0.25, 0.1621], ["Cl", "4c", 0.0603, 0.25, 0.6962], ["O", "4c", 0.1644, 0.25, 0.5674], ["O", "4c", 0.4288, 0.25, 0.8815], ["O", "8d", 0.0752, 0.0515, 0.8026]], "relaxed_in": "r²SCAN", "starting_structure": "a calculated one from the Materials Project"}, "values": {"filled_shells": {"Cs 5p": {"electrons_per_atom": 6.0, "centre_eV": -5.16, "lower_mark_eV": -5.4, "upper_mark_eV": -4.2}, "Cl 3p": {"electrons_per_atom": 1.4, "centre_eV": -7.0, "lower_mark_eV": -7.1, "upper_mark_eV": -5.5}, "O 2p": {"electrons_per_atom": 4.7, "centre_eV": -2.45, "lower_mark_eV": -7.1, "upper_mark_eV": -0.1}}, "shares_within_0.3_eV_of_the_valence_band_top_percent": {"O 2p": 99, "the rest": 1}, "shares_within_0.3_eV_of_the_conduction_band_bottom_percent": {"O 2p": 15, "the rest": 85}, "shares_of_the_highest_filled_state_percent": {"O 2p": 99, "the rest": 1}, "shares_of_the_lowest_empty_state_percent": {"O 2p": 13, "the rest": 87}}, "ground_state": {"method": "r²SCAN", "program": "our DFT code", "energy_above_hull_meV_per_atom": 16, "magnetic_order": "none"}, "notes_on_the_results": {"notes": ["The highest energy at which Cs 5p holds most of the states is −4.84 eV, and the next band begins 1.85 eV above that.", "The rest of the states lies in shells that aren't named, such as most elements' outer s, or in no orbital, as between the atoms. At the conduction-band bottom it is so large that the named shells are a poor description. Most metals' empty p shells aren't projected on, so their neighbours' counts and shares take in part of that weight."]}, "run_times": {"this_property": ["Our DFT code, r²SCAN single point with density of states (24 atoms, 60 k-points, 420-point k-mesh for the density of states): 36 s on 16 vCPUs (AMD EPYC)."]}}